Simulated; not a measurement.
{"formula": "LaEuAu2", "space_group": "P2_1/m", "property": "magnetic ground state among collinear orders", "method": {"name": "r²SCAN", "program": "dft", "known_error": "On compounds whose moments are Eu's in our tests, it told rightly whether a magnet has a net moment or is an antiferromagnet in 40 of 65, gave a net moment to 25 of the 51 antiferromagnets, and gave moments to all 6 that have no magnetic order. Its competing phases and elements may have used any of our builds. Put on one zero, their energies agreed within 0.13 meV per atom in nine of ten, but about one magnetic run in fifty ended in another state."}, "notes": ["The moments are spins alone, and a site's is that within a sphere whose radius is about 0.4 of its atom's shortest bond.", "The values with spin–orbit coupling rest on a further run, with no atom moved and the spins started along c. All the others leave it out.", "r²SCAN puts Eu's filled 4f levels too high, which narrows the gap of a compound of divalent Eu or closes it, and its volume can be 5% too small.", "r²SCAN can choose the wrong magnetic order in a metal."], "caution": "Some of these results are doubtful; see the notes after them.", "structure": {"cell": {"a": 5.922, "b": 4.822, "c": 7.665, "beta": 91.46}, "sites": [["La", "2e", 0.1454, 0.25, 0.314], ["Eu", "2e", 0.3562, 0.25, 0.8144], ["Au", "2e", 0.654, 0.25, 0.4637], ["Au", "2e", 0.8553, 0.25, 0.9581]], "relaxed_in": "r²SCAN", "starting_structure": "a calculated one from the Open Quantum Materials Database"}, "values": {"magnetic_order": "antiferromagnetic", "kind_of_order_is_decided_in_this_method": false, "net_moment_μB_per_formula_unit": 0.0, "site_moments_μB": {"Eu": [6.84, -6.84]}, "with_spin_orbit": {"sizes_of_spin_moments_μB": {"Eu": 6.78}}, "without_it_on_the_same_k_points": {"sizes_of_spin_moments_μB": {"Eu": 6.83}}, "list_of_orders": [{"order": "the ground state's order (spins opposed in none of the Eu–Eu pairs at 4.07 Å, half at 5.69 Å and none at 5.92 Å)", "energy_meV_per_magnetic_atom": -0.3}, {"order": "parallel spins", "energy_meV_per_magnetic_atom": 0}, {"order": "spins opposed in all of the Eu–Eu pairs at 4.07 Å, none at 5.69 Å and all at 5.92 Å", "energy_meV_per_magnetic_atom": 5.1}, {"order": "spins opposed in half of the Eu–Eu pairs at 4.07 Å, half at 5.69 Å and half at 5.92 Å", "energy_meV_per_magnetic_atom": 6.2}]}, "ground_state": {"method": "r²SCAN", "program": "dft", "energy_above_hull_meV_per_atom": 3}, "notes_on_the_results": {"notes": ["By their coarse meshes of k-points, the list's energies can be several meV off.", "Learned potentials relaxed some other structures of this formula and put them higher, and DFT didn't calculate them, so one may still be lower.", "The magnetic order is undecided, since the lowest states are too close to rank with confidence. One of them has a net moment of 7.3 μB per formula unit, and the values are for another. Spins are parallel out to 4.82 Å, and opposed in half of the Eu–Eu pairs at 5.69 Å and in none at 5.92 Å. The spins form (001) layers 2.8 to 4.8 Å apart, two up and two down.", "This is the lowest state found from 11 collinear starts. The list's distances and energies, per Eu, are from rougher runs with fewer k-points, on the structure relaxed from parallel spins. With the full k-points, and relaxed only where that promised a gain, this state lies 1.0 meV per Eu below parallel spins. Relaxing this order promised next to no gain, so its structure is the one to which the parallel start relaxed. The list leaves out further states, from +6.6 up."]}}